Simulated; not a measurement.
{"formula": "RbTlCdI4", "space_group": "P2_1/m", "property": "orbital make-up of the electronic states", "method": {"name": "r²SCAN+rVV10, with Löwdin's projections of the states", "program": "our DFT code", "known_error": "In our tests on 61 crystals, our DFT code and VASP agreed within 0.05 eV on a centre and 1 point on a share nine times in ten, but another choice of orbitals often changes a share by 10 to 60% of itself, and typically moves a centre by 0.1 eV, or by 0.3 for an early metal's d and 0.7 for a metal's p."}, "notes": ["Our DFT code projects the states on free atoms' orbitals, made orthogonal by Löwdin's method, and our own script averages over energy, so counts and shares are approximate.", "A shell's centre is the mean energy of the middle 80% of its filled states, over all its element's atoms, and its marks are the means around their 10% and 90% points. Its count includes its share of the bonds, so a formally empty shell has one too.", "In our tests against measurement (in arXiv:1505.05245 and arXiv:2007.11150), r²SCAN put the d states of Zn and Cd 1.6 to 3.2 eV too high.", "Energies are from the valence-band top, and states are counted down to −17 eV. A shell may have gaps between its marks, so its centre is a mean and needn't be a level. Weight in a distant band can pull a mark far out, and the centre too.", "The shares of the highest filled and the lowest empty state are means over any states that are degenerate with them. Those within 0.3 eV can differ, since a flatter band nearby can outweigh that state.", "These states are calculated without spin–orbit coupling, which would split I 5p, Rb 4p and Tl 6p.", "The remaining notes are on the crystal's structure and ground state.", "Without spin–orbit coupling, the gap in r²SCAN+rVV10 of a halide of Tl or Pb is typically about 10% too narrow.", "With spin–orbit coupling a gap in r²SCAN+rVV10 is usually too narrow, so it needn't be nearer the real one than the gap without."], "caution": "Some of these results are doubtful; see the notes after them.", "values": {"filled_shells": {"Rb 4p": {"electrons_per_atom": 6.0, "centre_eV": -9.91, "lower_mark_eV": -10.0, "upper_mark_eV": -9.9}, "Tl 6s": {"electrons_per_atom": 2.0, "centre_eV": -3.88, "lower_mark_eV": -4.6, "upper_mark_eV": -0.5}, "Tl 6p": {"electrons_per_atom": 0.9, "centre_eV": null, "lower_mark_eV": null, "upper_mark_eV": -0.9}, "Cd 4d": {"electrons_per_atom": 10.0, "centre_eV": -7.66, "lower_mark_eV": -7.7, "upper_mark_eV": -7.6}, "I 5p": {"electrons_per_atom": 5.5, "centre_eV": -1.13, "lower_mark_eV": -2.7, "upper_mark_eV": -0.4}}, "shares_within_0.3_eV_of_the_valence_band_top_percent": {"I 5p": 92, "Tl 6s": 5, "Cd 4d": 1, "Tl 6p": 1, "the rest": 1}, "shares_within_0.3_eV_of_the_conduction_band_bottom_percent": {"Tl 6p": 31, "I 5p": 19, "Tl 6s": 1, "the rest": 49}, "shares_of_the_highest_filled_state_percent": {"I 5p": 97, "Cd 4d": 1, "Tl 6p": 1, "the rest": 1}, "shares_of_the_lowest_empty_state_percent": {"Tl 6p": 33, "I 5p": 16, "Tl 6s": 1, "the rest": 50}}, "structure": {"cell": {"a": 8.082, "b": 8.09, "c": 9.517, "beta": 107.94}, "sites": [["Rb", "2e", 0.2268, 0.25, 0.0576], ["Tl", "2e", 0.2424, 0.25, 0.5623], ["Cd", "2e", 0.7682, 0.25, 0.205], ["I", "2e", 0.5771, 0.25, 0.4011], ["I", "2e", 0.59, 0.25, 0.903], ["I", "4f", -0.0114, 0.0098, 0.7296]], "relaxed_in": "r²SCAN+rVV10", "starting_structure": "a calculated one from the Alexandria database"}, "ground_state": {"method": "r²SCAN+rVV10", "program": "our DFT code", "energy_above_hull_meV_per_atom": 26, "magnetic_order": "none"}, "notes_on_the_results": {"notes": ["Part of Tl 6p lies far down, among the s bands, which pull its lower mark down to −11.6 eV, and can pull its centre too, which comes out at −3.35 eV, so neither is given as a value.", "The highest energy at which Rb 4p holds most of the states is −9.84 eV, and the next band begins 2.10 eV above that.", "The rest of the states lies in shells that aren't named, such as most elements' outer s, or in no orbital, as between the atoms. At the conduction-band bottom it is so large that the named shells are a poor description. Most metals' empty p shells aren't projected on, so their neighbours' counts and shares take in part of that weight."]}, "run_times": {"this_property": ["Our DFT code, r²SCAN+rVV10 single point with density of states (14 atoms, 36 k-points, 336-point k-mesh for the density of states): 84 s on 16 vCPUs (Intel Xeon)."]}}